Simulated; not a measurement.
{"material": "amorphous SiO₂/largely crystalline HfO₂ with an oxide layer of 75% Ba and 25% Ta", "family": "dipole layers between amorphous silica and largely crystalline hafnia", "design": {"dopant": "Ta", "codopant": "Ba", "share": 75}, "added_cations_1e14_per_cm2": {"Ba": 5.44, "Ta": 1.81}, "method": "Learned potentials made this structure. NEP89 quenched the two films, and PET-MAD relaxed them, and then, with every mass set to 25 u, melted the middle of the stack at 5000 K, held it at 3200 K for 4.5 ps, cooled it to 1400 K in 9 ps and then to 100 K, and relaxed it. r²SCAN at 500 eV (PAW, Γ point, dipole correction) then relaxed it for up to 12 steps, towards 0.12 eV/Å. Atoms tagged 0 stayed where the potentials put them, and those tagged 2 moved as one body. The undoped stacks' and crystalline oxides' values were calculated beforehand in the DFT code, with the same PAW files. A threshold shift is the vacuum step of a blank, which is the same stack with a layer of HfO₂, less this stack's.", "check_against_measurements": "This method missed its check: for six elements, differences between mean shifts were 0.32 V off, where 0.25 was allowed and predicting no change gives 0.44. That supports a large change's direction, and not its size. The other quantities are unchecked. No measured shift was compared for Ba.", "limits": "There is no silicon channel, gate metal or fixed charge, and the layer was put at the interface by hand. The potentials have no explicit long-range electrostatics. PET-MAD's energies favour large dipoles more than r²SCAN's do, so it probably exaggerates differences between layers. The slab's free faces can set its gap. The melt's height is fixed by an assumed volume for each oxide, which the added thickness mostly repeats.", "note": "This is one small glass. Its step scatters from glass to glass by 0.6 to 1.2 V, depending on the layer, so only the mean of many is a prediction. A state's shares are as the DFT code divides it among the atoms, and another division would give other shares.", "zero_of_the_shifts": "The blank only adds HfO₂ to HfO₂, which should shift nothing, yet its vacuum step lies 0.26 ± 0.05 V from that of the stack with no layer, for an unknown cause. So the zero of these shifts is unsure by about that much, and those from the blank were mostly more negative than the measured ones.", "threshold_shift_of_all_cells_V": {"mean": -1.09, "standard_error": 0.079, "cells": 127, "mean_from_the_stack_with_no_layer": -0.825}, "r2SCAN": {"vacuum_step_hafnia_less_silica_eV": -0.096, "slab_gap_eV": 4.058, "highest_filled_state_shares": {"O": 0.94, "Si": 0.03, "Hf": 0.01, "Ta": 0.0, "Ba": 0.01}, "lowest_empty_state_shares": {"O": 0.35, "Si": 0.02, "Hf": 0.04, "Ta": 0.58, "Ba": 0.01}, "threshold_shift_V": -1.242, "largest_force_left_eV_per_angstrom": 0.108, "dopants": {"Ba": {"effective_coordination_number": 4.78, "oxygen_bond_angstrom": 2.663, "share_of_its_oxygens_on_Si": 0.48, "share_of_its_oxygens_on_Hf": 0.44}, "Ta": {"effective_coordination_number": 4.99, "oxygen_bond_angstrom": 1.942, "share_of_its_oxygens_on_Si": 0.2, "share_of_its_oxygens_on_Hf": 0.6}}, "Si_O_Si_bridges": 44, "oxygens_on_one_Si": 8, "O_O_bonds": 0}, "structure_from_the_learned_potentials": {"cell_angstrom": [10.5, 10.5, 30.0], "elements": "O Si O O O O Si O O O Si O O O Si O O Si O Si O Si O O O Si O Si Si O Si Si O O O O Si O O O O O Si O O O O O Si Si Si Si O O O O O O O O Si O O Si Si Si O O Si O Si O Hf O O O Hf Hf Hf O O O Hf Hf O O O Hf Hf O O Hf O O O O Hf O O Hf Hf Hf O O O O O O Hf O Hf O O O O O Hf O Hf Hf O Hf O Hf O O O O O O Hf O Hf O O O O O Hf Hf O O O O Ta Ba O Ba O O Ba Ta O Ba O O Ba O O O O O Ba", "tags": "1010111101100101101110101000101111011100001000010010101001000001011011002222222111221221121211111221122211222111212121212121212122112212121112111111111111111111111", "positions_angstrom": [[7.1, 4.363, 12.871], [9.276, 6.598, 8.897], [1.029, 10.043, 9.833], [2.996, 5.014, 5.18], [8.04, 2.591, 11.046], [7.635, 7.764, 12.431], [1.997, 5.79, 14.858], [9.784, 6.272, 12.869], [1.563, 6.036, 6.911], [8.717, 6.408, 10.399], [10.352, 9.967, 10.992], [9.256, 2.443, 7.465], [2.486, 1.594, 8.905], [10.045, 8.447, 11.422], [8.118, 1.306, 7.354], [0.485, 4.81, 11.121], [3.73, 6.476, 11.692], [5.619, 5.34, 8.451], [2.992, 0.478, 11.296], [2.508, 0.217, 9.778], [7.723, 1.371, 16.343], [3.418, 9.474, 7.434], [2.998, 4.848, 15.725], [8.483, 7.932, 8.379], [1.299, 3.921, 18.921], [4.455, 5.193, 5.883], [5.246, 6.572, 5.521], [1.819, 4.564, 6.248], [5.606, 4.508, 13.444], [4.248, 5.209, 7.541], [1.812, 1.215, 12.219], [1.313, 3.723, 10.251], [4.703, 8.595, 13.033], [1.31, 2.416, 11.216], [0.328, 7.123, 8.844], [4.557, 4.051, 12.246], [8.987, 7.25, 11.819], [2.847, 4.326, 10.19], [0.644, 3.569, 8.752], [4.739, 2.2, 7.597], [10.146, 8.079, 6.47], [4.772, 8.794, 6.859], [0.027, 4.846, 12.683], [6.522, 4.073, 7.932], [7.016, 1.912, 6.32], [3.622, 9.763, 9.037], [6.17, 6.789, 7.979], [6.439, 0.376, 11.073], [5.922, 2.996, 6.841], [5.887, 7.631, 6.606], [7.664, 1.132, 10.389], [8.675, 8.676, 6.953], [7.507, 1.831, 13.526], [8.685, 10.321, 7.002], [9.034, 0.198, 10.44], [0.257, 4.085, 6.145], [2.465, 3.141, 6.769], [9.579, 3.575, 13.02], [2.119, 8.528, 7.288], [7.323, 1.287, 8.769], [10.026, 3.853, 7.598], [3.101, 0.407, 6.701], [5.366, 3.873, 5.581], [4.035, 5.013, 11.035], [0.922, 7.451, 7.35], [8.058, 3.006, 12.656], [2.81, 7.017, 14.122], [9.201, 5.213, 7.999], [4.132, 7.136, 13.172], [5.287, 5.345, 10.017], [3.167, 1.871, 7.449], [7.318, 8.254, 6.116], [9.672, 2.414, 23.29], [8.317, 9.418, 24.751], [3.067, 5.914, 24.76], [8.317, 5.913, 24.752], [9.685, 5.913, 23.283], [7.016, 4.161, 24.389], [9.685, 9.415, 23.282], [9.006, 5.887, 21.045], [8.804, 3.686, 18.905], [6.352, 4.507, 19.937], [1.77, 7.663, 24.39], [7.022, 7.664, 24.382], [1.699, 6.062, 20.414], [8.259, 0.678, 22.8], [5.867, 2.416, 24.818], [0.169, 2.374, 19.305], [8.194, 7.785, 20.666], [3.009, 4.156, 22.809], [6.574, 7.278, 19.645], [1.762, 0.666, 24.397], [8.344, 4.541, 16.084], [4.184, 9.418, 21.187], [6.211, 3.165, 17.599], [4.021, 4.11, 18.927], [5.434, 9.412, 19.393], [0.615, 2.414, 24.82], [5.538, 4.162, 23.005], [5.449, 2.424, 19.512], [2.635, 4.187, 20.5], [4.433, 5.914, 23.288], [0.289, 4.161, 23.007], [5.877, 5.919, 24.81], [1.348, 0.751, 19.059], [9.446, 2.367, 21.06], [3.021, 7.666, 22.806], [5.537, 0.668, 23.006], [4.42, 2.415, 23.297], [1.631, 2.425, 20.906], [2.768, 0.69, 20.653], [4.17, 5.902, 21.101], [5.878, 9.412, 24.812], [6.71, 0.748, 19.031], [5.548, 7.666, 22.994], [9.234, 0.447, 18.943], [7.016, 0.667, 24.389], [6.878, 2.308, 20.97], [4.432, 9.416, 23.29], [0.246, 9.489, 19.29], [3.058, 2.417, 24.778], [2.863, 7.641, 20.739], [8.26, 4.155, 22.801], [8.062, 4.059, 20.744], [0.626, 5.918, 24.814], [9.456, 9.491, 21.183], [3.066, 9.417, 24.762], [3.65, 2.444, 16.808], [0.289, 0.668, 23.006], [3.008, 0.678, 22.811], [5.162, 5.978, 19.19], [1.679, 9.307, 20.714], [1.764, 4.161, 24.396], [8.309, 2.416, 24.769], [0.813, 6.412, 15.699], [0.299, 7.665, 22.997], [4.139, 2.481, 21.104], [8.272, 7.666, 22.796], [8.04, 0.638, 20.675], [7.916, 10.219, 17.379], [9.195, 8.114, 19.011], [0.625, 9.411, 24.813], [1.079, 8.568, 17.837], [8.825, 9.036, 16.132], [8.235, 3.058, 17.098], [7.22, 7.057, 15.594], [4.233, 0.655, 19.264], [1.448, 2.68, 15.635], [6.901, 9.466, 20.825], [1.331, 4.79, 13.684], [5.282, 0.766, 13.433], [4.641, 3.939, 16.62], [5.346, 3.672, 14.807], [0.714, 8.927, 15.403], [4.045, 7.783, 19.116], [10.056, 2.408, 17.226], [5.986, 8.456, 10.655], [2.426, 1.478, 13.638], [5.277, 6.083, 13.772], [5.3, 5.748, 17.187], [6.27, 9.127, 17.531], [0.52, 0.194, 12.305], [0.126, 6.062, 18.166]]}, "structure_after_r2SCAN": {"cell_angstrom": [10.5, 10.5, 30.0], "elements": "O Si O O O O Si O O O Si O O O Si O O Si O Si O Si O O O Si O Si Si O Si Si O O O O Si O O O O O Si O O O O O Si Si Si Si O O O O O O O O Si O O Si Si Si O O Si O Si O Hf O O O Hf Hf Hf O O O Hf Hf O O O Hf Hf O O Hf O O O O Hf O O Hf Hf Hf O O O O O O Hf O Hf O O O O O Hf O Hf Hf O Hf O Hf O O O O O O Hf O Hf O O O O O Hf Hf O O O O Ta Ba O Ba O O Ba Ta O Ba O O Ba O O O O O Ba", "tags": "1010111101100101101110101000101111011100001000010010101001000001011011002222222111221221121211111221122211222111212121212121212122112212121112111111111111111111111", "positions_angstrom": [[6.945, 4.486, 12.695], [9.276, 6.598, 8.897], [1.016, 10.06, 9.812], [2.996, 5.014, 5.18], [7.942, 2.718, 10.942], [7.548, 7.809, 12.404], [1.814, 5.848, 14.7], [9.755, 6.401, 12.798], [1.563, 6.036, 6.911], [8.678, 6.444, 10.384], [10.338, 10.062, 10.973], [9.256, 2.443, 7.465], [2.486, 1.594, 8.905], [9.933, 8.56, 11.372], [8.118, 1.306, 7.354], [0.424, 4.891, 11.006], [3.569, 6.545, 11.557], [5.619, 5.34, 8.451], [2.993, 0.495, 11.273], [2.499, 0.221, 9.772], [7.252, 1.252, 16.05], [3.418, 9.474, 7.434], [2.809, 4.888, 15.536], [8.483, 7.932, 8.379], [0.917, 3.935, 18.419], [4.455, 5.193, 5.883], [5.246, 6.572, 5.521], [1.819, 4.564, 6.248], [5.445, 4.53, 13.268], [4.248, 5.209, 7.541], [1.858, 1.262, 12.208], [1.294, 3.771, 10.232], [4.577, 8.62, 12.958], [1.351, 2.499, 11.238], [0.328, 7.123, 8.844], [4.389, 4.074, 12.103], [8.906, 7.344, 11.767], [2.787, 4.409, 10.033], [0.644, 3.569, 8.752], [4.739, 2.2, 7.597], [10.146, 8.079, 6.47], [4.772, 8.794, 6.859], [-0.06, 4.956, 12.552], [6.522, 4.073, 7.932], [7.016, 1.912, 6.32], [3.622, 9.763, 9.037], [6.17, 6.789, 7.979], [6.469, 0.431, 11.13], [5.922, 2.996, 6.841], [5.887, 7.631, 6.606], [7.643, 1.204, 10.395], [8.675, 8.676, 6.953], [7.512, 2.005, 13.47], [8.685, 10.321, 7.002], [9.076, 0.376, 10.435], [0.257, 4.085, 6.145], [2.465, 3.141, 6.769], [9.461, 3.732, 12.881], [2.119, 8.528, 7.288], [7.323, 1.287, 8.769], [10.026, 3.853, 7.598], [3.101, 0.407, 6.701], [5.366, 3.873, 5.581], [3.932, 5.085, 10.926], [0.922, 7.451, 7.35], [7.955, 3.167, 12.533], [2.618, 7.094, 13.985], [9.201, 5.213, 7.999], [3.952, 7.183, 13.052], [5.252, 5.393, 9.998], [3.167, 1.871, 7.449], [7.318, 8.254, 6.116], [9.206, 2.471, 22.836], [7.851, 9.475, 24.297], [2.6, 5.971, 24.306], [7.85, 5.97, 24.298], [9.218, 5.97, 22.829], [6.549, 4.218, 23.936], [9.218, 9.472, 22.828], [8.579, 5.986, 20.521], [8.455, 3.696, 18.459], [5.962, 4.69, 19.576], [1.304, 7.72, 23.936], [6.556, 7.721, 23.928], [1.224, 6.082, 19.974], [7.792, 0.735, 22.346], [5.401, 2.473, 24.364], [-0.258, 2.414, 18.902], [7.716, 7.882, 20.229], [2.542, 4.213, 22.355], [6.06, 7.434, 19.278], [1.296, 0.723, 23.944], [8.035, 4.48, 15.663], [3.732, 9.452, 20.725], [5.966, 3.198, 17.324], [3.654, 4.176, 18.454], [5.019, 9.416, 18.986], [0.148, 2.471, 24.366], [5.071, 4.219, 22.552], [5.008, 2.38, 19.046], [2.216, 4.236, 20.041], [3.966, 5.971, 22.834], [-0.178, 4.218, 22.553], [5.41, 5.976, 24.356], [0.937, 0.771, 18.621], [9.009, 2.424, 20.649], [2.555, 7.723, 22.352], [5.07, 0.725, 22.552], [3.954, 2.472, 22.843], [1.187, 2.484, 20.455], [2.341, 0.731, 20.222], [3.68, 5.956, 20.643], [5.412, 9.47, 24.358], [6.257, 0.692, 18.639], [5.081, 7.723, 22.54], [8.834, 0.604, 18.58], [6.549, 0.724, 23.935], [6.441, 2.386, 20.471], [3.966, 9.473, 22.836], [-0.202, 9.592, 18.956], [2.592, 2.474, 24.324], [2.38, 7.685, 20.27], [7.793, 4.212, 22.347], [7.645, 4.131, 20.279], [0.159, 5.975, 24.36], [9.025, 9.516, 20.734], [2.6, 9.474, 24.308], [3.53, 2.378, 16.493], [-0.178, 0.725, 22.553], [2.541, 0.735, 22.357], [4.742, 6.059, 18.771], [1.222, 9.378, 20.365], [1.298, 4.218, 23.942], [7.843, 2.473, 24.315], [0.605, 6.434, 15.519], [-0.167, 7.722, 22.543], [3.69, 2.534, 20.632], [7.806, 7.723, 22.342], [7.584, 0.71, 20.254], [7.591, 10.062, 17.072], [8.515, 8.448, 18.468], [0.158, 9.468, 24.359], [0.626, 8.481, 17.644], [8.54, 9.092, 15.676], [7.898, 2.98, 16.652], [7.062, 7.022, 15.18], [3.785, 0.675, 18.824], [1.244, 2.715, 15.479], [6.451, 9.536, 20.484], [1.245, 4.831, 13.521], [5.425, 0.773, 13.845], [4.392, 3.977, 16.356], [5.203, 3.647, 14.586], [0.491, 8.953, 15.158], [3.57, 7.825, 18.652], [9.696, 2.33, 16.788], [5.846, 8.603, 10.676], [2.459, 1.504, 13.63], [5.06, 6.086, 13.62], [5.123, 5.777, 16.828], [5.874, 9.109, 17.086], [0.548, 0.247, 12.284], [-0.418, 6.08, 17.86]]}, "run_times": ["melt and quench of 2 cells with the learned potential PET-MAD, 64 runs (163 atoms): 2,052 to 5,131 s each on 4 vCPUs (AMD EPYC, Intel Xeon).", "r²SCAN relaxation, 128 runs (163 atoms): 124 to 1,197 s each on 16 vCPUs (AMD EPYC, Intel Xeon).", "HSE06 single point, 4 runs (163 atoms): 412 to 1,347 s each on 16 vCPUs (AMD EPYC, Intel Xeon)."]}